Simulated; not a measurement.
{"formula": "Sr3Au4Ga4", "space_group": "Immm", "property": "Bader charges", "method": {"name": "r²SCAN, with Bader's analysis of the density", "program": "our DFT code", "known_error": "In our tests on over 100 crystals, our DFT code's and VASP's mean charges of an element differed by 0.01 e in the median, and by about 0.3 e at most, in perchlorates, where our DFT code's match a calculation with all the electrons."}, "notes": ["Sites are numbered by element in the order of the structure's list, and are given only where an element's atoms differ by 0.05 e or more.", "A Bader charge is not an oxidation state: in a salt it's usually smaller, and in an alloy it also counts how the atoms share the space.", "Our own script averages the atoms' charges, and gives any maximum of the density on a bond between two like atoms of a non-metal or metalloid to those atoms.", "Electrons between the atoms, as in an electride, count as an atom's unless the density has a maximum there.", "The values leave out spin–orbit coupling."], "structure": {"cell": {"a": 4.378, "b": 4.506, "c": 26.423}, "sites": [["Sr", "2a", 0, 0, 0], ["Sr", "4j", 0.5, 0, 0.3508], ["Au", "4i", 0, 0, 0.4463], ["Au", "4j", 0.5, 0, 0.1961], ["Ga", "4i", 0, 0, 0.2504], ["Ga", "4j", 0.5, 0, 0.0992]], "relaxed_in": "r²SCAN", "starting_structure": "a calculated one from the Alexandria database"}, "values": {"mean_charges_e": {"Sr": 1.43, "Au": -1.21, "Ga": 0.13}, "charges_of_unlike_sites_e": {"Au1": -1.12, "Au2": -1.29, "Ga1": 0.32, "Ga2": -0.06}, "mean_basin_volumes_Å3": {"Sr": 19.5, "Au": 30.4, "Ga": 20.1}}, "ground_state": {"method": "r²SCAN", "program": "our DFT code", "energy_above_hull_meV_per_atom": 8, "magnetic_order": "none"}, "run_times": {"this_property": ["Our DFT code, r²SCAN single point with Bader charges (11 atoms, 432 k-points): 18 s on 16 vCPUs (AMD EPYC)."]}}